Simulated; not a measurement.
{"formula": "MgHgZn2S4", "space_group": "I-42m", "property": "point defect", "of": {"defect": "Mg vacancy"}, "method": {"name": "r²SCAN supercell at one k-point, searched from several starting structures in PBEsol, corrected for its size, and set against HSE06's band edges", "program": "VASP 6.6.1, with our DFT code for the band edges and the permittivity, and pydefect 0.10.1 for the correction"}, "notes": ["At a charge of 0 or above, the vacancy's holes can bond the anions around it in many ways. So further starting structures brought those anions together, or moved one towards the empty site. The most promising new structures, if any, were also relaxed in r²SCAN, and count where it finds them clearly lower. A still lower one isn't ruled out.", "The remaining notes are on the crystal's structure and ground state.", "The gap in r²SCAN is typically 20 to 30% too narrow, by our tests."], "caution": "Some of these results are doubtful; see the notes after them.", "structure": {"cell": {"a": 5.544, "c": 11.337}, "sites": [["Mg", "2a", 0, 0, 0], ["Hg", "2b", 0, 0, 0.5], ["Zn", "4d", 0, 0.5, 0.25], ["S", "8i", 0.2406, 0.2406, 0.1358]], "relaxed_in": "r²SCAN", "starting_structure": "a calculated one from the Alexandria database"}, "values": {"host_band_gap_eV": 2.68, "stable_charges": null, "transition_levels": [{"charges": "+4/+3", "above_valence_band_eV": null, "below_conduction_band_eV": null}, {"charges": "+3/+2", "above_valence_band_eV": null, "below_conduction_band_eV": null}, {"charges": "+2/0", "above_valence_band_eV": 0.77, "below_conduction_band_eV": 1.91}, {"charges": "0/-2", "above_valence_band_eV": 1.2, "below_conduction_band_eV": 1.47}], "formation_energy_with_fermi_level_at_valence_band_top_eV": {"+4": 0.19, "+3": null, "+2": 0.35, "0": 1.88, "-2": 4.29}, "formation_energy_with_fermi_level_in_mid_gap_eV": 1.61, "growth_for_these_energies": {"favours_the_defect": "most", "chemical_potentials_from_elements_at_0_K_eV": {"Mg": -3.35}, "in_equilibrium_with": ["the phases into which the crystal would decompose, in its place", "elemental S", "solid MgS from the Materials Project"]}, "opposite_growth": {"chemical_potentials_from_elements_at_0_K_eV": {"Mg": -2.87}, "in_equilibrium_with": ["the phases into which the crystal would decompose, in its place", "elemental Hg", "solid HgS from the Materials Project", "solid MgS from the Materials Project"], "adds_to_formation_energy_eV": 0.48}}, "ground_state": {"method": "r²SCAN", "program": "our DFT code", "energy_above_hull_meV_per_atom": 31, "magnetic_order": "none"}, "notes_on_the_results": {"notes": ["Charges from +4 to −2 were calculated, in a supercell of 48 atoms whose images lie 10.4 Å apart. There, at one mean-value k-point, away from Γ, VASP relaxed 43 defect structures with PBEsol, and then, with r²SCAN, the best at each charge that the defect held. A relaxation stops, often at its first step in the second functional, once it is predicted to gain under 4 meV more in the first or 8 meV in the second, and that gain is counted. One that runs out of steps may have up to 50 meV left. The size correction (after Kumagai and Oba) uses a static permittivity of 9.9.", "Aligned by the mean electrostatic potential, HSE06's valence-band top lies 0.42 eV below r²SCAN's, and its conduction-band bottom 0.19 eV above r²SCAN's, whose gap is 2.07 eV with the supercell's settings. These values leave out spin–orbit coupling, which hardly changes the ground state's gap. Unless it is said below, a deep level stays put while those edges move, so its depth changes by that edge's shift.", "The level (+3/+2) isn't settled: at a charge of +3, no state was found that holds its electron, but with a calculated band mass of 0.22 free-electron masses that would be bound too tightly for a hydrogen-like model. Whatever that state's energy, the charges +4 and +2 cross 0.08 eV above the valence-band top and 2.59 eV below the conduction-band bottom. The charge of +2 may not be stable at all, since the state at a charge of +3 may lie lower. The level (+2/0) takes more than one electron at once, and there the charge +1 lies at most 0.76 eV higher (which is what a free hole adds to the charge of 0), so the size of any negative U isn't known. The level (0/−2) takes more than one electron at once, but there the charge −1 lies 0.06 eV higher with its hole self-trapped (and its self-interaction taken out), so near that a negative U isn't shown.", "At a charge of −2, its 4 nearest S (at first 2.44 Å away) move about 0.15 Å inwards. At a charge of 0, its 4 nearest S (at first 2.44 Å away) move by 0.1 to 0.5 Å inwards, and two S have formed a bond of 2.12 Å. At a charge of +2, one S atom nearby moves 2.6 Å, into the empty site, and then has 2 S at 2.09 Å. At a charge of +4, one S atom nearby moves 2.2 Å, into the empty site, and then has 2 S at 1.98 to 2.12 Å, while one other S atom moves 2.0 Å towards the site, and 4 atoms have between them formed 3 S–S bonds of 1.98 to 2.13 Å.", "These energies put the crystal 31 meV per atom above its competing phases of other formulas, so it is taken as level with them, which narrows the chemical potentials' range or fixes them.", "The following capture's numbers are only for information, and aren't settled, since one of its two states is never stable. At a charge of −1 the defect can capture an electron from the conduction-band bottom, which frees 1.53 eV. The atoms then move, by 4.6 amu^½ Å in mass-weighted distance, and give 0.47 eV to phonons, so the emission peaks at 1.06 eV. Of that relaxation, 0.17 eV is the correction for the cell's size, mostly for the ions' polarisation beyond it. The motion and its forces are only those within the cell. By the forces that set off that motion, the phonons' mean energy is 22 meV, and so the Huang–Rhys factor is 21. That makes the band 0.24 eV wide at half its height in the cold, and 0.38 eV at 300 K. The two states' parabolas cross 0.60 eV up, which is the classical barrier to capture without light. Any error in HSE06's gap passes into these energies. This capture is at the level (−1/−2), 1.15 eV above the valence-band top and 1.53 eV below the conduction-band bottom. That isn't among the levels above, since the state at a charge of −1 misses being stable by 0.06 eV where it comes nearest. In that state the hole traps itself. 58% of its orbital is on one S, with 6% on another S nearby. The first S's 2 bonds to Zn, of 2.30 Å, lengthen by 0.07 Å, and its bond to Hg, of 2.46 Å, lengthens by 0.10 Å. The S moves 0.29 Å relative to those neighbours.", "These further numbers aren't settled. A state at a charge of +3 isn't counted, since this method can't put a further, loosely held hole on the same footing as the trapped first one. If it is counted, then by r²SCAN's own states, at +4, +3, +2, +1, 0, −1 and −2, without the trapped one, (+4/+3) lies 0.02 eV inside the valence band, and (+3/+2) lies 0.18 eV above the valence-band top.", "There is only a bound on the energy at a charge of +3, so the levels on either side aren't settled.", "These numbers aren't settled, and are only for information. The charges that came out stable are +4, +2, 0 and −2. With the Fermi level at the valence-band top, the formation energy came out at 2.62 eV or less at a charge of +3. A bound isn't a run's energy, but that of the next charge with a weakly bound carrier added. Counted from the valence-band top, the runs put the level (+4/+2) at 0.08 eV.", "With the Fermi level at the valence-band top, the formation energy is 3.15 eV at a charge of −1. By these runs that charge is never stable.", "With the Fermi level less than 0.53 eV below the conduction-band bottom its energy is below zero, so it would form until it had pushed the Fermi level back.", "The size correction reaches 1.8 eV, so the energy at a charge of +4 is less sure. Only the nearest neighbours are listed, so longer bonds may be left out. HSE06 often makes so wide a gap too narrow, by a few tenths of an eV or, in the widest, by over 2 eV, so levels may lie further from one edge or both than is given, and one just inside the true gap may be missed. The edges' error also passes into the formation energies of charged states, and of those with a shallow or localised carrier."], "on_the_method": {"known_error": "This sort of defect wasn't checked systematically, but donors' levels deeper than 0.1 eV were 0.4 eV from measured ones on average, and anion vacancies' 0.6 eV; formation energies were 0.5 eV off for Schottky and Frenkel pairs, nearly all in halides, and a like calculation of neutral oxygen vacancies was 0.8 eV off."}}, "run_times": {"this_property": ["Our DFT code, r²SCAN single point (8 atoms, 75 k-points): 6 s on 4 vCPUs (AMD EPYC).", "Our DFT code, HSE06 single point (8 atoms, 75 k-points): 24 s on 16 vCPUs (AMD EPYC).", "Our DFT code, r²SCAN single point with band energies (8 atoms, 147 k-points, bands at 4 k-points): 8 s on 4 vCPUs (AMD EPYC).", "Our DFT code, r²SCAN DFPT Γ-point phonons, permittivity and Born charges with their ground state (8 atoms, 5×5×5 k-mesh, further k-points of its own for the field's response): 35 s on 16 vCPUs (AMD EPYC).", "pydefect, finite-size charge corrections, 50 runs: 2 to 4 s each on 4 vCPUs (AMD EPYC), summing to 2.0 min.", "Its runs, timed or not, include those on the perfect crystal, and any on an element, but not those behind its hull of competing phases."]}}